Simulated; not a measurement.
{"series": "Knocking In, kicked with any ligands of its own, off InP, along the normal", "what_changes": "the face and its ending, and with them the slab", "about": "These values are gathered from the members' own records, and the series may have further members that aren't given here. A pair of members is compared in the methods that have both. The methods disagree on it if two put it in opposite orders, each by more than any stated margin, and it's otherwise too close to tell if one is within that margin. Signs are counted likewise. A percentage is null where the mean size is within the margin. Agreement between methods doesn't show that they're right.", "quantities": [{"quantity": "the least kick that takes it off, in eV", "methods_and_checks": ["Molecular dynamics in r²SCAN in VASP, on few k-points, with each threshold found to within 3%. Where surfaces are compared, each has one site, chosen for its few bonds to the host, and beside a foreign atom if any is. It needn't be the easiest site. A group's atoms all get the same velocity, and the threshold for a recoil of just one of them could be quite different. A sample was searched again in other functionals. Three thresholds in r²SCAN were checked against electron-beam damage. A threshold's largest part is the energy to free an atom, which was checked by 24 elements' cohesive energies, without zero-point or spin–orbit terms. In r²SCAN those are a mean of 0.36 eV (6%) off, and the differences between elements 0.51 eV (25%), of which 94% have the right sign. The three thresholds meet the marks that were set beforehand, and those differences miss theirs, of 20%. Neither check has a surface of this sort, so it's unchecked."], "members": [{"member": "InP(100)-(2×2), ending in P dimers with one H each: In from atom 57, with 4 bonds to P", "note": "It probably has to squeeze past another atom.", "r²SCAN": 8.19}, {"member": "bare InP(110): In from atom 48, with 3 bonds to P", "r²SCAN": 6.61}]}, {"quantity": "the frozen removal energy, in eV", "methods_and_checks": ["In VASP, on few k-points. The energy to take the kicked atoms far away with every atom frozen, theirs and the slab's, as single points on the r²SCAN structure. The slab and the free atoms are each neutral, and each the lowest that a few starting spins led to. The other methods start from r²SCAN's electronic states, and only rVV10 has long-range dispersion. Nothing relaxes, so it's more than a desorption energy. It can't be measured."], "members": [{"member": "InP(100)-(2×2), ending in P dimers with one H each: In from atom 57, with 4 bonds to P", "r²SCAN": 6.48, "r²SCAN+rVV10": 6.73, "PBEsol": 6.61, "RPBE": 5.37, "HSE06": 6.74}, {"member": "bare InP(110): In from atom 48, with 3 bonds to P", "r²SCAN": 5.93, "r²SCAN+rVV10": 6.17, "PBEsol": 6.35, "RPBE": 5.15, "HSE06": 5.95}], "agreement": {"margin": 0.1, "all methods": {"on_each_member's_sign": {"agree": 2, "disagree": 0}, "on_each_pair's_order": {"agree": 1, "disagree": 0}}, "r²SCAN+rVV10 against r²SCAN": {"on_each_member's_sign": {"agree": 2, "disagree": 0}, "on_each_pair's_order": {"agree": 1, "disagree": 0}, "mean_difference": 0.245, "mean_absolute_difference_as_percent_of_the_mean_size": 3.9, "mean_absolute_difference_in_changes_between_members_as_percent_of_their_mean_size": 1.8}, "PBEsol against r²SCAN": {"on_each_member's_sign": {"agree": 2, "disagree": 0}, "on_each_pair's_order": {"agree": 1, "disagree": 0}, "mean_difference": 0.275, "mean_absolute_difference_as_percent_of_the_mean_size": 4.4, "mean_absolute_difference_in_changes_between_members_as_percent_of_their_mean_size": 52.7}, "RPBE against r²SCAN": {"on_each_member's_sign": {"agree": 2, "disagree": 0}, "on_each_pair's_order": {"agree": 1, "disagree": 0}, "mean_difference": -0.945, "mean_absolute_difference_as_percent_of_the_mean_size": 15.2, "mean_absolute_difference_in_changes_between_members_as_percent_of_their_mean_size": 60.0}, "HSE06 against r²SCAN": {"on_each_member's_sign": {"agree": 2, "disagree": 0}, "on_each_pair's_order": {"agree": 1, "disagree": 0}, "mean_difference": 0.14, "mean_absolute_difference_as_percent_of_the_mean_size": 2.3, "mean_absolute_difference_in_changes_between_members_as_percent_of_their_mean_size": 43.6}}}]}